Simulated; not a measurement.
{"formula": "TiTcCoSn", "space_group": "F-43m", "property": "relaxed structure and formation energy", "method": {"name": "r²SCAN", "program": "dft", "known_error": "On alloys and other crystals with few anions or none in our tests, it missed measured formation enthalpies by 0.05 eV per atom and volumes by 1.5% on average. Its competing phases and elements may have used any of our builds. Put on one zero, their energies agreed within 0.13 meV per atom in nine of ten, but about one magnetic run in fifty ended in another state."}, "notes": ["A learned potential took the relaxation's first steps, and DFT finished it. No distortion of lower symmetry was looked for, except any that an order of spins or orbitals brings, so the crystal may be unstable against one.", "The values with spin–orbit coupling rest on a further run, with no atom moved and the spins started along c. All the others leave it out.", "The hull is built from a list of measured and predicted phases of these elements, in the same method. Most of those were relaxed by a learned potential and then loosely by DFT, which in a few left the potential's cell as it was.", "In our tests the cohesive energies of 22 transition metals missed by 0.4 eV per atom on average, and a compound carries its elements' errors in proportion.", "The density takes Tc's mass number as 98.", "Our list of phases has no other structure of this formula, so none was compared.", "r²SCAN puts the magnetic metals Cr, Fe and Co too low in energy beside many of their compounds, so one that has been made can seem unstable, most of all where that element is among its competing phases. In our tests, the formation energies of CoSb, Co₂P, Zr₂Co, HfCo₂, FeGe, FeSi and Cr₃Si lay about 0.1 to 0.2 eV per atom above measured ones, but those of Pt's alloys with Cr or Fe (CrPt₃, FePt, FePt₃ and Fe₃Pt) lay about as far below. r²SCAN puts grey tin, the reference for Sn, about 0.1 eV per atom too far below white tin, the metal (against the real difference in Mehl et al., arXiv:2010.07168). So a metal's formation energy can be about 0.1 eV too high for each Sn atom, as our fit to measured intermetallics also finds, with a wide scatter. That changes its energy above the hull only where elemental Sn is a competing phase.", "Technetium has no stable isotope, so this crystal is radioactive.", "Its gap is called direct or indirect in the zone of the magnetic cell, which is twice as large as the crystal's primitive cell and folds its bands.", "Its two gaps alone don't show whether spin–orbit coupling has inverted the bands.", "r²SCAN can choose the wrong magnetic order, or give one to a crystal that really has none."], "caution": "Some of these results are doubtful; see the notes after them.", "values": {"formation_energy_eV_per_atom": -0.297, "energy_above_hull_meV_per_atom": 47, "cohesive_energy_eV_per_atom": 5.03, "band_gap_eV": 0.08, "gap_is_direct": true, "least_direct_gap_eV": 0.08, "density_g_per_cm3": 9.12, "volume_Å3_per_atom": 14.72, "magnetic_order": "antiferromagnetic", "kind_of_order_is_decided_in_this_method": false, "net_moment_μB_per_formula_unit": 0.0, "formation_energy_with_spin_orbit_eV_per_atom": -0.295, "band_gap_with_spin_orbit_eV": 0.08, "dimensions_of_bonding": 3, "is_polar": false, "nearest_neighbours_Å": {"Tc–Sn": 2.67, "Ti–Co": 2.67, "Ti–Tc": 2.67}, "neighbours": {"Ti": "4 Tc at 2.67 Å, 4 Co at 2.67 Å and 6 Sn at 3.09 Å", "Tc": "4 Sn at 2.67 Å, 4 Ti at 2.67 Å and 6 Co at 3.09 Å", "Co": "4 Ti at 2.67 Å, 4 Sn at 2.67 Å and 6 Tc at 3.09 Å", "Sn": "4 Tc at 2.67 Å, 4 Co at 2.67 Å and 6 Ti at 3.09 Å"}, "lowest_mixture_of_other_formulas": [{"formula": "Co2TiSn", "space_group": "Fm-3m", "share_of_atoms": 0.5, "formation_energy_eV_per_atom": -0.373, "structure_is_from": "the Materials Project"}, {"formula": "Ti2Tc3", "space_group": "I4/mmm", "share_of_atoms": 0.312, "formation_energy_eV_per_atom": -0.505, "structure_is_by_analogy": true}, {"formula": "Sn", "share_of_atoms": 0.125}, {"formula": "Tc", "share_of_atoms": 0.062}], "energy_above_that_mixture_meV_per_atom": 47}, "structure": {"cell": {"a": 6.176}, "sites": [["Ti", "4a", 0, 0, 0], ["Tc", "4c", 0.25, 0.25, 0.25], ["Co", "4d", 0.75, 0.75, 0.75], ["Sn", "4b", 0.5, 0.5, 0.5]], "relaxed_in": "r²SCAN", "before_relaxation": {"source": "a calculated one from the Open Quantum Materials Database", "space_group": "F-43m", "cell": {"a": 6.207}, "sites": [["Ti", "4a", 0, 0, 0], ["Tc", "4c", 0.25, 0.25, 0.25], ["Co", "4d", 0.75, 0.75, 0.75], ["Sn", "4b", 0.5, 0.5, 0.5]]}}, "notes_on_the_results": {"notes": ["The formation energy is relative to ω-Ti (lower in r²SCAN than its usual form), hcp Tc, ferromagnetic fcc Co (lower in r²SCAN than its usual form) and grey Sn.", "The magnetic order is undecided, since the lowest states are too close to rank with confidence. Only some starts reach its moments, and DFT often gives such a metal moments that the real one lacks, so this one's may not be real.", "Calculated moments can open a gap as narrow as this crystal's in one that is really a metal, as r²SCAN's do in TaSe₂, though a real gap may also be wider."]}, "run_times": {"relaxation_and_ground_state": ["The learned potential PET-OMat, first guess at the structure, which DFT may not use (4 atoms): 8 s on 4 vCPUs (Intel Xeon).", "r²SCAN single point, 8 runs: from 5 s (4 atoms, 8×8×8 k-mesh, light settings) to 24 s (8 atoms, 256 k-points, spin-polarised, light settings) on 4 vCPUs (Intel Xeon), summing to 1.7 min.", "r²SCAN single point (8 atoms, 2,048 k-points, spin-polarised): 60 s on 16 vCPUs (Intel Xeon).", "r²SCAN relaxation, 6 runs (4 atoms): from 18 s (9×9×9 k-mesh, spin-polarised, 4 steps) to 24 s (16×16×16 k-mesh, 2 steps) on 4 vCPUs (Intel Xeon), summing to 2.0 min.", "r²SCAN single point with band energies, 3 runs (8 atoms, 2,048 k-points, spin-polarised): from 48 s (bands at 15 k-points) to 65 s (bands at 181 k-points) on 16 vCPUs (Intel Xeon), summing to 2.8 min.", "r²SCAN single point with band energies (8 atoms, 256 k-points, bands at 9 k-points, spin-polarised): 52 s on 4 vCPUs (Intel Xeon).", "r²SCAN+SOC single point with band energies, 2 runs (8 atoms, 256 k-points): 62 s (with a search for the band edges over many further k-points) and 69 s (bands at 9 k-points) on 16 vCPUs (Intel Xeon).", "Together these used 1.9 vCPU-hours."]}}